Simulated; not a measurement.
{"formula": "Cs4KZn3F12", "space_group": "Im-3m", "property": "optical response and colour of a metal", "method": {"name": "r²SCAN", "program": "dft", "known_error": "In our tests on 21 metals, its reflectance near 633 nm missed the measured one by 4 percentage points in the median, but by 19 to 28 in copper, TiN and AuAl₂, and in an earlier test by 38 in VN."}, "notes": ["The spectrum is that of independent particles, without local fields or spin–orbit coupling. The free electrons' damping isn't calculated, but taken as 0.1 eV. The transitions between bands are smeared by 0.1 eV, and their lifetimes, which would smooth peaks and dips, are left out.", "A reflectance is a flat surface's at normal incidence, and the colour is that of its mirror reflection in daylight. They and ε are means over polarisations. The film is free-standing and has that mean ε, and the sunlight is AM1.5G. The sphere is far smaller than the wavelength, and a value for a range is a mean over photon energy. The dip is the lowest clear local minimum from 390 to 750 nm, and its place is only rough.", "These are the figures of the magnetic order that is given, and can change much with that order. The plasma energy and colour can be far off if the moments are false.", "The lowest plasmon is taken as the first energy at which ε₁ rises through zero with an ε₂ under 2, or under 5 if that zero is sharp. The strongest peak of energy loss can lie far higher.", "The remaining notes are on the crystal's structure and ground state.", "Without a U, r²SCAN can turn an insulating oxide or halide with moments into a metal.", "r²SCAN can give a metal moments that are too large, or that the real one lacks, and can choose the wrong order."], "caution": "The crystal's structure or ground state is in some doubt; see the notes after the results.", "structure": {"cell": {"a": 8.727}, "sites": [["Cs", "8c", 0.25, 0.25, 0.25], ["K", "2a", 0, 0, 0], ["Zn", "6b", 0, 0.5, 0.5], ["F", "12d", 0.25, 0, 0.5], ["F", "12e", 0.2875, 0, 0]], "relaxed_in": "r²SCAN", "starting_structure": "a calculated one from the Alexandria database"}, "values": {"unscreened_plasma_energy_of_free_electrons_eV": 0.61, "lowest_plasmon_eV": 0.71, "interband_onset_eV": null, "width_of_clear_window_above_plasmon_eV": 2.0, "reflectance_percent": {"450 nm": 10, "550 nm": 5, "633 nm": 5, "650 nm": 5}, "permittivity_at_633_nm": {"ε1": 2.4, "ε2": 0.25}, "dip_in_reflectance": {"wavelength_nm": 400, "reflectance_percent": 1}, "interband_ε2": {"0.5 eV": 1.0, "0.75 eV": 0.29, "1 eV": 0.48, "1.25 eV": 0.23, "1.5 eV": 0.07, "2 eV": 0.25, "3 eV": 1.1, "5 eV": 0.01}, "colour_CIELAB": {"L*": 27, "a*": 2, "b*": -13, "C*": 13}, "sunlight_absorbed_by_an_opaque_piece_percent": 93, "daylight_through_a_10_nm_film_percent": 98, "absorption_of_a_small_sphere_in_water_um2_per_um3": {"400 to 700 nm": 4.3, "700 to 1350 nm": 1.2}, "mean_interband_ε2_from_800_to_2500_nm": 0.35}, "ground_state": {"method": "r²SCAN", "program": "dft", "energy_above_hull_meV_per_atom": 12, "magnetic_order": "ferromagnetic", "kind_of_order_is_decided_in_this_method": false}, "notes_on_the_results": {"notes": ["With the transitions between bands, the lowest plasmon lies at 0.71 eV, where the mean ε₁ rises through zero and ε₂, with the free electrons' part, is 0.41.", "Up to 8 eV, the mean ε₂ of the transitions between bands has local peaks of 0.61 at 1.1 eV, 0.25 at 2.0 eV and 1.6 at 2.8 eV. It is already over 1 at 0.3 eV, the lowest energy that is looked at, so no onset is given. But it falls under 1 higher up. Counting only energies below 5 eV, it stays there longest from 0.51 eV, and that stretch ends at 2.70 eV. It stays under 1 from the plasmon up to 2.70 eV, which is a clear window of 2.00 eV.", "Between 0.5 and 5 eV, a small sphere of it in water absorbs with its most prominent peak at 0.50 eV, where its cross-section for each volume is 40 μm² per μm³ and ε is −3.4 + 1.3i. The sphere's plasmon needs ε₁ near −3.5 and a small ε₂.", "The remaining notes are on the crystal's structure and ground state.", "The ground state's Fermi level lies about 0.1 eV below a gap of about 5.9 eV, with 1 hole between them for every 20 atoms. A functional without exact exchange, or a high symmetry, can spread out a carrier that the real crystal traps."]}, "run_times": {"this_property": ["r²SCAN single point with independent-particle optics (20 atoms, 7×7×7 k-mesh, 182 bands, k·p interpolation between the k-points, spin-polarised): 67 s on 16 vCPUs (Intel Xeon)."]}}